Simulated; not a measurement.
{"formula": "Cd2Sn2SbP3", "space_group": "C2", "property": "Seebeck coefficient against doping and temperature", "of": {"carriers": "electrons"}, "method": {"name": "Boltzmann equation at a constant relaxation time, on r²SCAN's bands with spin–orbit coupling and without rVV10", "program": "The DFT code and BoltzTraP2 26.3.1", "known_error": "In our tests on 18 doped crystals with gaps under 1 eV in r²SCAN, it missed 76 measured coefficients by 24 μV/K in the median, and nine in ten by under 100."}, "notes": ["BoltzTraP2 interpolated the bands from 394 k-points that symmetry leaves distinct, and misses further points near the edges by about 2 meV.", "Each mass is that of one parabolic band with as many electrons and the same conductivity or Seebeck coefficient. Those are of the electrons alone, and count the undoped crystal's own among them.", "The values without an axis are for grains of all orientations side by side. In so low a symmetry the axes are the conductivity's principal ones, which are found anew at each doping and temperature.", "While one sign of carrier conducts, the coefficient depends on how the relaxation time changes with energy, and not on its length. The second set of values has scattering in proportion to the density of states, which in doped crystals missed measurements by more, nearly always falling short, and sometimes had the wrong sign.", "Doping only moves the Fermi level in the static crystal's bands, which is crude at 10²¹ per cm³. Phonon drag and polarons are left out, and whether the crystal can be so doped or so heated isn't calculated."], "caution": "Some of these results are doubtful; see the notes after them.", "values": {"net_doping_per_cm3": [1e+18, 1e+19, 1e+20, 1e+21], "seebeck_coefficient_microvolt_per_K": {"300 K": [-144, -48, null, null], "600 K": [-233, -97, null, null], "900 K": [-220, -151, -113, null]}, "seebeck_coefficient_with_scattering_by_density_of_states_microvolt_per_K": {"300 K": [-90, -8, null, null], "600 K": [-162, -27, null, null], "900 K": [-184, -56, 35, null]}, "seebeck_coefficient_by_axis_microvolt_per_K": {"best conducting": {"300 K": [-144, -47, null, null], "600 K": [-232, -96, null, null], "900 K": [-216, -149, -113, null]}, "second": {"300 K": [-144, -48, null, null], "600 K": [-233, -97, null, null], "900 K": [-221, -151, -114, null]}, "third": {"300 K": [-145, -48, null, null], "600 K": [-234, -98, null, null], "900 K": [-222, -153, -112, null]}}, "conductivity_over_relaxation_time_1e18_per_ohm_m_s": {"300 K": [0.4, 2.7, null, null], "600 K": [0.34, 2.5, null, null], "900 K": [0.43, 2.2, 11, null]}, "conductivity_over_relaxation_time_by_axis_1e18_per_ohm_m_s": {"best conducting": {"300 K": [0.45, 3.0, null, null], "600 K": [0.38, 2.8, null, null], "900 K": [0.48, 2.4, 12, null]}, "second": {"300 K": [0.4, 2.7, null, null], "600 K": [0.34, 2.5, null, null], "900 K": [0.43, 2.2, 11, null]}, "third": {"300 K": [0.35, 2.4, null, null], "600 K": [0.3, 2.2, null, null], "900 K": [0.39, 2.0, 10, null]}}, "undoped_seebeck_coefficient_microvolt_per_K": {"300 K": -543, "600 K": -270, "900 K": -172}, "undoped_seebeck_coefficient_with_scattering_by_density_of_states_microvolt_per_K": {"300 K": -735, "600 K": -354, "900 K": -224}, "undoped_seebeck_coefficient_by_axis_microvolt_per_K": {"best conducting": {"300 K": -496, "600 K": -261, "900 K": -166}, "second": {"300 K": -565, "600 K": -272, "900 K": -175}, "third": {"300 K": -583, "600 K": -280, "900 K": -177}}, "undoped_conductivity_over_relaxation_time_1e18_per_ohm_m_s": {"300 K": 0.00017, "600 K": 0.038, "900 K": 0.29}, "undoped_conductivity_over_relaxation_time_by_axis_1e18_per_ohm_m_s": {"best conducting": {"300 K": 0.0002, "600 K": 0.043, "900 K": 0.33}, "second": {"300 K": 0.00017, "600 K": 0.038, "900 K": 0.29}, "third": {"300 K": 0.00015, "600 K": 0.033, "900 K": 0.26}}, "undoped_carriers_of_each_sign_per_cm3": {"300 K": 330000000000000.0, "600 K": 9.3e+16, "900 K": 9e+17}, "fermi_level_above_the_conduction_band_bottom_eV": {"300 K": [0.05, 0.22, null, null], "600 K": [0.0, 0.2, null, null], "900 K": [-0.03, 0.16, 0.49, null]}, "conductivity_mass_in_electron_masses": {"300 K": [0.07, 0.11, null, null], "600 K": [0.083, 0.11, null, null], "900 K": [0.1, 0.13, 0.25, null]}, "seebeck_mass_in_electron_masses": {"300 K": [0.058, 0.075, null, null], "600 K": [0.065, 0.08, null, null], "900 K": [0.078, 0.096, 0.3, null]}, "highest_power_factor_over_relaxation_time_1e10_W_per_m_K2_s": {"300 K": 1.1, "600 K": 5.5, "900 K": 16}, "doping_at_that_power_factor_per_cm3": {"300 K": 7e+19, "600 K": 8e+19, "900 K": 1e+20}, "seebeck_coefficient_at_that_power_factor_microvolt_per_K": {"300 K": -33, "600 K": -72, "900 K": -113}, "with_a_coefficient_of_at_least_100_microvolt_per_K": {"highest_power_factor_over_relaxation_time_1e10_W_per_m_K2_s": {"300 K": 0.84, "600 K": 2.4}, "doping_at_that_power_factor_per_cm3": {"300 K": 1e+18, "600 K": 5e+18}, "seebeck_coefficient_at_that_power_factor_microvolt_per_K": {"300 K": -140, "600 K": -126}}, "gap_of_these_bands_eV": 0.44}, "structure": {"cell": {"a": 13.273, "b": 6.029, "c": 6.097, "beta": 116.65}, "sites": [["Cd", "4c", 0.1358, 0, 0.8632], ["Sn", "4c", 0.1286, 0.5332, 0.3909], ["Sb", "2a", 0, 0.2603, 0], ["P", "2b", 0, 0.7672, 0.5], ["P", "4c", 0.2505, 0.2739, 0.7393]], "relaxed_in": "r²SCAN+rVV10", "starting_structure": "a calculated one from the Open Quantum Materials Database"}, "ground_state": {"method": "r²SCAN+rVV10", "program": "dft", "energy_above_hull_meV_per_atom": 25, "magnetic_order": "none"}, "notes_on_the_results": {"notes": ["The undoped crystal's own electrons and holes change the coefficient by 10 μV/K or more up to 10¹⁸ per cm³ at 900 K, and the second set's often at heavier doping and lower temperature too. Those values hang on the gap, and on giving electrons and holes the same relaxation time. r²SCAN usually makes a gap too narrow. HSE06 gives these bands a gap of 0.79 eV.", "The bands have a gap of 0.44 eV, against a gap of 0.48 eV without spin–orbit coupling.", "Within 0.3 eV of their bottom, the conduction bands have minima at Γ (one valley).", "The undoped values hang on the gap, and the coefficient above all on the assumption that electrons and holes have the same relaxation time. At 300 and 600 K they hold only for a perfect crystal, since a real one's defects can outnumber so few carriers.", "A null Seebeck coefficient at one doping is where the Fermi level would lie over 0.5 eV beyond the gap, which wasn't calculated.", "The highest power factor is sought among the dopings of 10¹⁷ to 10²¹ per cm³ that give the coefficient the carriers' own sign, and leave the Fermi level within 0.5 eV of the gap. At 300, 600 and 900 K it is still rising at one of those limits. At 300 and 600 K its coefficient is under 100 μV/K in size, so the carriers' own conduction of heat would leave a poor thermoelectric.", "The remaining notes are on the crystal's structure and ground state.", "In r²SCAN+rVV10, a gap as narrow as this crystal's is often half the real one, or less."]}, "run_times": {"this_property": ["r²SCAN single point, 2 runs (8 atoms): 21 s (50 k-points) and 29 s (200 k-points) on 4 vCPUs.", "r²SCAN single point with band energies, 2 runs (8 atoms, 120 k-points): 11 s (bands at 5 k-points) and 71 s (bands at 180 k-points) on 4 vCPUs.", "r²SCAN+SOC single point with band energies, 4 runs (8 atoms, 96 k-points): from 23 s (bands at 40 k-points) to 50 s (bands at 158 k-points) on 16 vCPUs (AMD EPYC), summing to 2.6 min.", "BoltzTraP2, band interpolation and Boltzmann transport (8 atoms, 10 bands, 394 irreducible k-points): 17 s on 4 vCPUs (AMD EPYC).", "BoltzTraP2, band interpolation and search for valleys (8 atoms, 10 bands, 394 irreducible k-points): 19 s on 4 vCPUs (AMD EPYC).", "Together these used 53 vCPU-minutes."]}}